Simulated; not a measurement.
{"material": "amorphous SiO₂/largely crystalline HfO₂ with an oxide layer of 75% Ba and 25% Sr", "family": "dipole layers between amorphous silica and largely crystalline hafnia", "design": {"dopant": "Sr", "codopant": "Ba", "share": 75}, "added_cations_1e14_per_cm2": {"Ba": 5.44, "Sr": 1.81}, "method": "Learned potentials made this structure. NEP89 quenched the two films, and PET-MAD relaxed them, and then, with every mass set to 25 u, melted the middle of the stack at 5000 K, held it at 3200 K for 4.5 ps, cooled it to 1400 K in 9 ps and then to 100 K, and relaxed it. r²SCAN at 500 eV (PAW, Γ point, dipole correction) then relaxed it for up to 12 steps, towards 0.12 eV/Å. Atoms tagged 0 stayed where the potentials put them, and those tagged 2 moved as one body. The undoped stacks' and crystalline oxides' values were calculated beforehand in the DFT code, with the same PAW files. A threshold shift is the vacuum step of a blank, which is the same stack with a layer of HfO₂, less this stack's.", "check_against_measurements": "This method missed its check: for six elements, differences between mean shifts were 0.32 V off, where 0.25 was allowed and predicting no change gives 0.44. That supports a large change's direction, and not its size. The other quantities are unchecked. No measured shift was compared for Ba. Measured with Sr alone, in other stacks: the most negative of five caps of unknown dose (Kirsch et al., Applied Physics Letters, 2008), whose shifts were 0.25 to 0.6 V in size (Sivasubramani et al., VLSI Symposium 2007).", "limits": "There is no silicon channel, gate metal or fixed charge, and the layer was put at the interface by hand. The potentials have no explicit long-range electrostatics. PET-MAD's energies favour large dipoles more than r²SCAN's do, so it probably exaggerates differences between layers. The slab's free faces can set its gap. The melt's height is fixed by an assumed volume for each oxide, which the added thickness mostly repeats.", "note": "This is one small glass. Its step scatters from glass to glass by 0.6 to 1.2 V, depending on the layer, so only the mean of many is a prediction. A state's shares are as the DFT code divides it among the atoms, and another division would give other shares.", "zero_of_the_shifts": "The blank only adds HfO₂ to HfO₂, which should shift nothing, yet its vacuum step lies 0.26 ± 0.05 V from that of the stack with no layer, for an unknown cause. So the zero of these shifts is unsure by about that much, and those from the blank were mostly more negative than the measured ones.", "threshold_shift_of_all_cells_V": {"mean": -1.369, "standard_error": 0.078, "cells": 128, "mean_from_the_stack_with_no_layer": -1.104}, "r2SCAN": {"vacuum_step_hafnia_less_silica_eV": -2.392, "slab_gap_eV": 1.907, "highest_filled_state_shares": {"Si": 0.68, "O": 0.32, "Hf": 0.0, "Ba": 0.0, "Sr": 0.0}, "lowest_empty_state_shares": {"Si": 0.0, "O": 0.4, "Hf": 0.6, "Ba": 0.0, "Sr": 0.0}, "threshold_shift_V": 0.864, "largest_force_left_eV_per_angstrom": 2.304, "dopants": {"Ba": {"effective_coordination_number": 5.61, "oxygen_bond_angstrom": 2.704, "share_of_its_oxygens_on_Si": 0.83, "share_of_its_oxygens_on_Hf": 0.25}, "Sr": {"effective_coordination_number": 5.54, "oxygen_bond_angstrom": 2.522, "share_of_its_oxygens_on_Si": 0.67, "share_of_its_oxygens_on_Hf": 0.67}}, "Si_O_Si_bridges": 37, "oxygens_on_one_Si": 20, "O_O_bonds": 1}, "structure_from_the_learned_potentials": {"cell_angstrom": [10.5, 10.5, 30.0], "elements": "Si O O O O O O O O O Si O Si O O Si Si Si O O O O Si O O O O O Si O O Si O O O Si Si O O O O O O O O Si O Si O O Si Si Si O Si Si Si Si O O Si O O Si O O O Si O O Si O O O Hf Hf Hf O O Hf Hf O O O O Hf O O O Hf O O Hf O O O Hf O O Hf Hf Hf O Hf O O O O Hf O Hf O O O Hf Hf O O O O Hf O Hf O Hf O O O O Hf O O O O O O O Hf O O O O Hf Hf Ba O O O O O O Ba Ba Ba Sr O Ba O Sr Ba", "tags": "1011111110001011000010010010010011111100010010001011111110001100110001112112111111112222111212121212212112212222211121222121221212221121112112221111111111111111", "positions_angstrom": [[5.638, 3.206, 11.519], [1.604, 3.578, 8.854], [8.959, 1.839, 9.678], [10.302, 5.294, 9.748], [8.287, 4.249, 10.823], [1.894, 7.594, 16.127], [3.721, 6.616, 17.911], [5.708, 4.466, 10.443], [0.714, 3.624, 14.751], [5.848, 6.997, 9.217], [1.526, 3.075, 7.321], [8.261, 9.441, 5.59], [8.571, 2.644, 11.029], [1.726, 1.472, 7.256], [9.497, 6.165, 12.207], [2.79, 7.839, 17.488], [8.939, 3.014, 6.236], [4.393, 4.19, 7.263], [9.164, 0.213, 7.713], [5.529, 4.785, 6.205], [3.29, 7.86, 8.954], [5.599, 0.946, 6.418], [9.341, 0.075, 6.095], [10.478, 6.201, 17.127], [7.541, 5.536, 7.774], [2.897, 3.779, 6.657], [4.403, 2.26, 11.264], [0.413, 10.182, 5.833], [8.28, 0.438, 9.033], [9.671, 2.505, 12.164], [4.138, 5.215, 8.496], [7.196, 8.347, 6.222], [1.638, 6.086, 8.264], [9.791, 7.524, 14.974], [8.198, 9.863, 10.2], [0.216, 7.616, 16.274], [2.935, 6.878, 7.675], [5.611, 3.908, 13.044], [1.435, 9.415, 8.073], [3.192, 10.084, 6.185], [8.231, 4.339, 5.533], [10.307, 8.959, 17.101], [5.116, 2.912, 7.959], [6.744, 0.899, 8.748], [8.286, 6.801, 10.02], [7.1, 5.345, 6.215], [7.702, 2.66, 7.26], [7.386, 6.855, 8.718], [2.728, 10.119, 10.478], [7.171, 6.848, 5.534], [1.329, 5.047, 9.465], [4.98, 5.781, 9.881], [4.184, 3.963, 13.871], [7.007, 2.27, 11.494], [2.928, 9.452, 9.073], [9.115, 5.626, 10.774], [0.276, 2.175, 15.408], [1.708, 10.411, 6.817], [7.702, 8.119, 7.752], [9.097, 1.572, 5.444], [5.276, 4.165, 16.768], [3.445, 2.581, 14.009], [4.488, 10.1, 8.414], [6.295, 1.896, 7.557], [1.927, 7.294, 12.306], [3.259, 5.138, 13.208], [5.653, 8.899, 6.24], [4.717, 10.113, 6.805], [10.487, 3.394, 6.747], [4.43, 4.507, 15.417], [2.826, 6.074, 11.938], [4.194, 6.472, 11.101], [4.758, 5.905, 24.556], [3.8, 2.572, 20.433], [5.339, 5.826, 19.061], [6.197, 9.408, 23.029], [0.079, 2.337, 18.99], [6.193, 5.478, 17.033], [1.627, 7.854, 18.738], [7.94, 0.644, 20.422], [2.626, 7.667, 20.53], [4.146, 0.781, 18.776], [6.487, 2.325, 20.916], [9.35, 4.106, 18.876], [2.317, 5.907, 24.504], [0.947, 2.407, 23.024], [10.009, 9.406, 24.555], [5.082, 0.658, 22.738], [5.46, 10.465, 13.849], [5.397, 2.382, 19.08], [9.222, 7.588, 18.977], [10.331, 7.657, 22.741], [5.408, 9.579, 18.68], [5.083, 7.656, 22.742], [3.677, 9.15, 17.439], [10.333, 4.158, 22.74], [10.444, 9.454, 19.087], [2.317, 2.407, 24.497], [6.421, 5.983, 20.925], [8.863, 4.155, 24.132], [6.2, 2.406, 23.034], [7.984, 4.07, 20.498], [10.009, 5.906, 24.555], [7.791, 7.673, 20.47], [3.758, 5.869, 20.432], [5.082, 4.155, 22.741], [2.358, 0.654, 22.542], [9.067, 2.354, 20.642], [0.948, 5.908, 23.029], [2.317, 9.41, 24.502], [3.61, 4.154, 24.13], [7.568, 2.409, 24.511], [7.61, 4.152, 22.548], [3.81, 9.233, 20.28], [2.571, 4.162, 20.45], [10.36, 5.819, 19.176], [7.61, 0.662, 22.548], [1.362, 0.548, 18.99], [7.609, 7.656, 22.548], [4.758, 9.406, 24.553], [3.611, 0.655, 24.127], [0.685, 2.379, 17.037], [6.197, 5.905, 23.031], [6.35, 7.591, 18.945], [3.612, 7.655, 24.131], [7.567, 9.41, 24.502], [6.502, 9.436, 20.804], [2.36, 4.158, 22.543], [9.164, 2.131, 15.319], [8.862, 7.656, 24.131], [10.011, 2.405, 24.552], [10.331, 0.656, 22.737], [9.356, 0.666, 18.796], [4.245, 4.072, 18.115], [4.758, 2.404, 24.556], [1.264, 2.444, 20.811], [1.252, 9.289, 20.895], [2.776, 0.617, 20.324], [7.568, 5.908, 24.504], [8.957, 5.856, 20.712], [1.183, 5.982, 20.862], [2.36, 7.656, 22.547], [0.947, 9.407, 23.028], [8.863, 0.656, 24.132], [8.961, 4.366, 13.971], [9.035, 9.413, 20.631], [6.661, 0.771, 18.856], [6.524, 4.144, 19.171], [5.824, 2.645, 16.859], [1.39, 4.29, 18.879], [6.38, 9.357, 17.013], [10.364, 8.523, 12.517], [1.825, 2.085, 12.036], [3.442, 0.457, 15.454], [1.977, 4.646, 16.472], [1.065, 0.958, 14.674], [5.54, 10.299, 11.276], [2.141, 5.003, 10.863], [7.718, 7.444, 16.829], [7.179, 0.746, 15.551]]}, "structure_after_r2SCAN": {"cell_angstrom": [10.5, 10.5, 30.0], "elements": "Si O O O O O O O O O Si O Si O O Si Si Si O O O O Si O O O O O Si O O Si O O O Si Si O O O O O O O O Si O Si O O Si Si Si O Si Si Si Si O O Si O O Si O O O Si O O Si O O O Hf Hf Hf O O Hf Hf O O O O Hf O O O Hf O O Hf O O O Hf O O Hf Hf Hf O Hf O O O O Hf O Hf O O O Hf Hf O O O O Hf O Hf O Hf O O O O Hf O O O O O O O Hf O O O O Hf Hf Ba O O O O O O Ba Ba Ba Sr O Ba O Sr Ba", "tags": "1011111110001011000010010010010011111100010010001011111110001100110001112112111111112222111212121212212112212222211121222121221212221121112112221111111111111111", "positions_angstrom": [[5.84, 3.16, 11.231], [1.604, 3.578, 8.854], [9.046, 1.851, 9.584], [10.143, 5.186, 9.472], [8.543, 4.204, 11.142], [2.485, 6.94, 15.759], [4.314, 6.092, 17.608], [6.047, 4.432, 10.194], [1.242, 3.033, 14.29], [5.848, 6.997, 9.217], [1.526, 3.075, 7.321], [8.261, 9.441, 5.59], [8.73, 2.548, 11.008], [1.726, 1.472, 7.256], [9.916, 6.258, 11.97], [3.381, 7.277, 17.098], [8.939, 3.014, 6.236], [4.393, 4.19, 7.263], [9.164, 0.213, 7.713], [5.529, 4.785, 6.205], [3.29, 7.835, 9.003], [5.599, 0.946, 6.418], [9.341, 0.075, 6.095], [11.02, 5.657, 16.744], [7.541, 5.536, 7.774], [2.897, 3.779, 6.657], [4.529, 2.331, 10.93], [0.413, 10.182, 5.833], [8.28, 0.438, 9.033], [9.802, 2.221, 12.124], [4.138, 5.215, 8.496], [7.196, 8.347, 6.222], [1.636, 6.101, 8.263], [10.307, 7.023, 14.696], [8.107, 9.876, 10.186], [0.814, 7.082, 15.942], [2.928, 6.893, 7.682], [5.827, 3.739, 12.795], [1.435, 9.415, 8.073], [3.192, 10.084, 6.185], [8.231, 4.339, 5.533], [11.078, 8.497, 16.702], [5.116, 2.912, 7.959], [6.744, 0.899, 8.748], [8.199, 6.715, 10.073], [7.1, 5.345, 6.215], [7.702, 2.66, 7.26], [7.386, 6.855, 8.718], [2.717, 10.063, 10.474], [7.171, 6.848, 5.534], [1.22, 5.049, 9.41], [5.096, 5.677, 9.81], [4.468, 3.426, 13.624], [7.139, 2.154, 11.286], [2.92, 9.42, 9.052], [9.212, 5.629, 10.716], [0.528, 1.731, 15.045], [1.708, 10.411, 6.817], [7.702, 8.119, 7.752], [9.097, 1.572, 5.444], [5.706, 3.684, 16.448], [3.932, 1.879, 13.789], [4.488, 10.1, 8.414], [6.295, 1.896, 7.557], [2.5, 7.023, 12.826], [3.263, 4.347, 12.96], [5.653, 8.899, 6.24], [4.717, 10.113, 6.805], [10.487, 3.394, 6.747], [4.699, 3.936, 15.167], [2.943, 5.718, 12.014], [4.268, 6.061, 11.114], [5.427, 5.383, 24.123], [4.442, 1.982, 20.062], [5.969, 5.335, 18.704], [6.866, 8.886, 22.597], [0.668, 1.836, 18.654], [6.649, 4.983, 16.586], [2.227, 7.317, 18.35], [8.581, 0.113, 19.998], [3.309, 7.113, 20.114], [4.758, 0.266, 18.3], [7.156, 1.809, 20.478], [9.967, 3.598, 18.464], [2.986, 5.385, 24.072], [1.616, 1.885, 22.591], [10.678, 8.885, 24.123], [5.751, 0.136, 22.305], [5.024, 11.46, 13.837], [6.021, 1.857, 18.709], [9.857, 7.105, 18.549], [11.0, 7.135, 22.309], [6.064, 9.07, 18.169], [5.752, 7.134, 22.31], [4.262, 8.592, 16.988], [11.002, 3.636, 22.307], [11.11, 8.939, 18.716], [2.986, 1.886, 24.065], [7.09, 5.474, 20.483], [9.532, 3.634, 23.7], [6.869, 1.885, 22.602], [8.6, 3.568, 20.063], [10.678, 5.385, 24.123], [8.436, 7.189, 20.048], [4.423, 5.33, 20.091], [5.751, 3.634, 22.309], [3.027, 0.133, 22.11], [9.714, 1.844, 20.215], [1.617, 5.386, 22.597], [2.986, 8.889, 24.07], [4.279, 3.633, 23.698], [8.236, 1.888, 24.079], [8.279, 3.631, 22.116], [4.475, 8.68, 19.787], [3.25, 3.611, 20.01], [10.974, 5.312, 18.82], [8.279, 0.14, 22.116], [2.048, 0.049, 18.481], [8.278, 7.135, 22.115], [5.426, 8.884, 24.121], [4.28, 0.133, 23.695], [1.228, 1.837, 16.575], [6.866, 5.384, 22.599], [6.97, 7.104, 18.501], [4.28, 7.133, 23.699], [8.236, 8.888, 24.07], [7.167, 8.932, 20.349], [3.029, 3.637, 22.111], [9.461, 2.045, 15.17], [9.531, 7.134, 23.699], [10.68, 1.884, 24.12], [11.0, 0.134, 22.305], [10.012, 0.131, 18.416], [4.756, 3.578, 17.843], [5.427, 1.882, 24.124], [1.913, 1.892, 20.377], [1.955, 8.823, 20.449], [3.402, 0.047, 19.904], [8.236, 5.386, 24.072], [9.597, 5.353, 20.301], [1.846, 5.461, 20.425], [3.029, 7.135, 22.115], [1.616, 8.885, 22.595], [9.532, 0.134, 23.7], [9.587, 4.358, 13.775], [9.703, 8.893, 20.251], [7.288, 0.262, 18.407], [7.123, 3.635, 18.734], [6.29, 2.187, 16.522], [1.98, 3.727, 18.491], [6.962, 8.878, 16.458], [11.051, 8.493, 12.607], [1.965, 1.912, 11.846], [3.183, 0.215, 15.941], [2.392, 4.162, 16.145], [1.012, 0.389, 14.281], [5.59, 10.365, 11.023], [1.884, 5.105, 10.878], [8.263, 6.958, 16.418], [7.502, 0.517, 15.072]]}, "run_times": ["melt and quench of 2 cells with the learned potential PET-MAD, 64 runs (160 atoms): 3,698 to 8,943 s each on 4 vCPUs (AMD EPYC, Intel Xeon).", "r²SCAN relaxation, 128 runs (160 atoms): 133 to 767 s each on 16 vCPUs (AMD EPYC, Intel Xeon).", "HSE06 single point, 4 runs (160 atoms): 456 to 1,087 s each on 16 vCPUs (AMD EPYC, Intel Xeon)."]}